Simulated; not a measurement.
{"formula": "FrAg3S2", "space_group": "P-3m1", "property": "refractive index and optical absorption", "method": {"name": "r²SCAN+rVV10 by independent particles, moved to HSE06's gap, without excitons, local fields, phonons or spin–orbit coupling", "program": "dft", "known_error": "In our tests on 54 crystals with direct gaps over 1.2 eV, it missed the refractive index measured below the gap by 3% on average, while Abbe numbers were about a quarter too high, and absorption near the edge was often only half the measured."}, "notes": ["The onsets share the error of HSE06's gap. In our tests on 80 compounds of Cu or Ag, HSE06 missed the measured gap by 0.35 eV on average, and was usually too narrow.", "Coordinates of k are in the reciprocal axes of the conventional cell.", "The remaining notes are on the crystal's structure and ground state.", "Nearly all the compounds of Fr from which the hull is built are copies of like elements' compounds, so a missing competing phase is likelier than usual.", "r²SCAN+rVV10 puts Cu's and Ag's filled d levels too high, so such a compound's gap is typically 0.6 to 1.1 eV too narrow, and can close."], "structure": {"cell": {"a": 5.943, "c": 5.878}, "sites": [["Fr", "1a", 0, 0, 0], ["Ag", "3f", 0.5, 0, 0.5], ["S", "2d", "1/3", "2/3", 0.2197]], "relaxed_in": "r²SCAN+rVV10", "starting_structure": "a guess, made by putting other elements into another crystal's structure, with its cell estimated from like compounds, by learned potentials and a fit to DFT's volumes"}, "values": {"refractive_index_at_long_wavelengths": 2.22, "electronic_permittivity": 4.91, "refractive_index_at_589_nm": 2.36, "refractive_index_at_589_nm_by_polarisation": {"across c": 2.41, "along c": 2.24}, "birefringence_at_long_wavelengths": 0.115, "birefringence_at_589_nm": 0.176, "abbe_number": 11, "onset_of_direct_absorption_at_1_per_μm_eV": 3.26, "onset_above_band_gap_eV": 0.35, "onset_of_direct_absorption_at_10_per_μm_eV": 3.51, "direct_absorption_at_589_nm_per_μm": 0, "efficiency_of_an_ideal_solar_cell_0.5_μm_thick_by_direct_absorption_percent": 2.2}, "ground_state": {"method": "r²SCAN+rVV10", "program": "dft", "energy_above_hull_meV_per_atom": 19, "magnetic_order": "none"}, "notes_on_the_results": {"notes": ["Every transition is moved up by 0.68 eV, which makes the least direct gap 3.26 eV, as in HSE06. The band gap in HSE06 is 2.91 eV, and without phonons nothing is absorbed between the two.", "The transition across r²SCAN+rVV10's least direct gap, at a point near k = (0, 0, 0.2), is allowed: its Kane energy 2|p|²/m is 2.99 eV, as a mean over polarisations (4.5 across c and 0.00 along c). That is summed over the 2 transitions within about 0.03 eV of the lowest.", "Some polarisation reaches 1 per μm at 3.26 eV, and at 3.64 eV all of them do, a spread of 0.38 eV. By axis, it is first reached at 3.26 eV across c and 3.64 eV along c.", "Up to 10 eV, the mean ε₂, smoothed by 0.1 eV, has peaks of 4.8 at 3.8 eV, 8.1 at 5.6 eV and 3.6 at 8.4 eV.", "Sunlight (AM1.5G) offers 2.4 mA/cm² above the band gap of 2.91 eV, of which a film 500 nm thick on a mirror, with no reflection at its front, absorbs 0.9 by direct transitions. With only the radiative loss of a perfect absorber with that gap, a film's efficiency would be 2.2%. With so indirect a gap a real film also absorbs with a phonon's help, as silicon does, and could be far more efficient.", "The remaining notes are on the crystal's structure and ground state.", "The crystal lies 19 meV per atom above another structure of this formula, one built by analogy with a form of CsAg₃S₂, in space group C2/m."]}, "run_times": {"this_property": ["HSE06 single point with band energies (6 atoms, 4×4×4 k-mesh, bands at 3 k-points): 34 s on 16 vCPUs (Intel Xeon).", "r²SCAN+rVV10 single point with independent-particle optics, 2 runs (6 atoms, 5×5×5 k-mesh): 20 s (1 k-point for the optics, 14 empty bands) and 7.9 min (33 empty bands, k·p interpolation between the k-points) on 4 vCPUs (Intel Xeon).", "Together these used 42 vCPU-minutes."]}}